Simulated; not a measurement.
{"material": "amorphous Al₈₈Y₆.₄Ni₅.₆", "nominal_atomic_percent": {"Al": 88.0, "Ni": 5.6, "Y": 6.4}, "how_its_cells_were_made": "The learned potential PET-MAD-S 1.6 cooled 6 melts of about 100 atoms (starting temperature 1100 to 1200 K) at 12 to 13 K/ps, with its pressure corrected to DFT's, to 45% of their starting temperature, and then to 300 K in a few ps. VASP, in r²SCAN at one k-point, without spin, then relaxed each glass's atoms and volume at 0 K. So fast a quench leaves more disorder than a real glass has, and the composition may really crystallise or unmix.", "cells": 6, "density": {"method": "The volume that VASP's r²SCAN gave after the learned potential's quench.", "known_error": "Against 31 measured amorphous metals it was 3% high on average, and its root-mean-square error in a change was 9%.", "g_per_cm3": 3.16}, "resistivity": {"method": "Calculated by the Kubo–Greenwood formula, in r²SCAN without spin, by our plane-wave PAW DFT code, at 500 eV on a shifted 3×3×3 mesh. The formula's delta function is broadened to a half-width of 0.1 eV at 1/e of its height. The cells' conductivities are averaged over the axes and then over the cells. The structure is VASP's relaxed one, with no thermal motion, so the temperature enters only by the Fermi function. Spin–orbit coupling, localisation beyond the cell, and a real sample's impurities, voids and surfaces are left out.", "known_error": "It narrowly missed our bar on 93 measured amorphous metals with under 40% of Mn, Fe and Co. It was about 10% low on average, and the root-mean-square error of the logarithm was 26% (32% among films), against 53% for one constant. By a split made afterwards, the 71 that are based on transition metals give 21% against 28%, with 83% of clearly different pairs in the right order, where our bar is 85%. All ten that measure over 300 µΩ cm came out at 0.4 to 0.7 of that. Only one of the 93 held nitrogen, and none was a boride or phosphide of an early transition metal.", "numerical_tests": "In tests on other cells, a 4×4×4 mesh moved seven resistivities by −2 to +7%. In PBEsol, 200 atoms moved three glasses' by about 1%, and raised a better conductor's by 19%. Our own sum on VASP's matrix elements agreed within 3% in three cells, in r²SCAN and PBEsol.", "cautions": ["Some of these results are doubtful; see the notes after them."], "at_300_k_microohm_cm": 58.2, "its_standard_error_over_the_cells": 2.0, "by_cell_microohm_cm": {"1": 66.4, "2": 57.1, "3": 59.9, "4": 57.8, "5": 52.5, "6": 57.4}, "at_other_broadenings_microohm_cm": {"0.05 eV": 64.4, "0.2 eV": 58.0, "0.4 eV": 59.5}, "notes_on_the_results": {"cautions": ["In cells 3 and 5, the program found no broadening at which the conductivity is level at 300 K.", "Among the 16 checked alloys that were calculated at under 100 µΩ cm, one constant did nearly as well as this method (27% against 24%), and so good a conductor can need a larger cell."]}}, "thermal_conductivity": {"method": "The electrons' part is from the same Kubo–Greenwood sums, in r²SCAN without spin, by our plane-wave PAW DFT code. The vibrations' part is by the harmonic theory of Allen and Feldman, in r²SCAN without spin, by our plane-wave PAW DFT code. That relaxed the atoms of cells 1 and 2 again, and found the force constants by perturbation theory, at 500 eV and Γ with the levels smeared by 0.2 eV. They were interpolated to 4×4×4 wavevectors, and the theory's delta function was given a standard deviation of 0.69 to 0.7 meV. The structure is frozen at every temperature. Anharmonicity and the long free paths of sound waves are left out.", "known_error": "It failed our check on 17 totals from laboratories, with a root-mean-square error of the logarithm of 44%, against 42% for a guess from one resistivity for all. Without one paper's three Fe–Sn films, whose values are indirect, those are 27 and 39%. By a split made afterwards, the seven non-magnetic ones, all bulk glasses of Zr or Pd, give 9 and 15%, but are too few to judge by. The electrons' part has the resistivity's error. In five non-magnetic glasses the vibrations' part was 0.4 to 0.8 of what the measured total leaves after the Wiedemann–Franz law. Only room temperature was compared.", "cautions": ["Some of these results are doubtful; see the notes after them."], "total_at_300_k_w_per_m_k": 13.2, "electrons_part_at_300_k_w_per_m_k": 12.4, "their_lorenz_number_v2_per_k2": 2.41e-08, "vibrations_part_at_300_k_w_per_m_k": 0.78, "total_by_temperature_w_per_m_k": {"100 K": 4.72, "150 K": 6.93, "200 K": 9.07, "250 K": 11.2, "300 K": 13.2, "400 K": 17.3, "500 K": 21.4, "600 K": 25.4}, "notes_on_the_results": {"cautions": ["In cell 2, some interpolated modes away from Γ are imaginary, and are left out."]}}, "thermopower": {"method": "The same Kubo–Greenwood sums, in r²SCAN without spin, by our plane-wave PAW DFT code.", "known_error": "It isn't converged in the mesh or the broadening, and halving or doubling that flipped its sign in about a third of 270 alloys. In three papers' nine glasses, eight of them based on Ca or Ga, its sign was right, and its root-mean-square error was 4 µV/K, against 6 for guessing zero. It didn't follow their changes with composition.", "at_300_k_microvolt_per_k": -5.0, "its_standard_error_over_the_cells": 1.0, "at_other_broadenings_microvolt_per_k": {"0.05 eV": -3.9, "0.2 eV": -3.3}}, "density_of_states": {"method": "Our sums over the same levels, in r²SCAN without spin, by our plane-wave PAW DFT code, each broadened by exp(−x²/s²) with s = 0.15 eV, and counting both spins.", "known_error": "It wasn't checked against measurements. A measured Sommerfeld coefficient is larger than the bare one, by the electrons' coupling to vibrations and spins.", "at_the_fermi_level_per_ev_and_atom": 0.38, "bare_sommerfeld_coefficient_mj_per_k2_and_mole_of_atoms": 0.89, "by_depth_below_the_fermi_level_per_ev_and_atom": {"0.5 eV": 0.38, "1 eV": 0.38, "1.5 eV": 0.39, "2 eV": 0.47, "2.5 eV": 0.57, "3 eV": 0.64, "3.5 eV": 0.5, "4 eV": 0.4, "4.5 eV": 0.34, "5 eV": 0.3, "5.5 eV": 0.27, "6 eV": 0.26, "6.5 eV": 0.25, "7 eV": 0.22, "7.5 eV": 0.24, "8 eV": 0.2}}, "thermodynamics": {"method": "Our harmonic sums over the modes of cells 1 and 2, in r²SCAN without spin, by our plane-wave PAW DFT code, at constant volume and with no part for electrons or spins.", "known_error": "They weren't checked against measurements. They leave out anharmonicity, expansion, the glass transition and the configurational entropy.", "heat_capacity_j_per_g_k": {"100 K": 0.382, "150 K": 0.532, "200 K": 0.614, "250 K": 0.66, "300 K": 0.688, "400 K": 0.719, "500 K": 0.733, "600 K": 0.742}, "vibrational_entropy_at_300_k_j_per_k_and_mole_of_atoms": 28.3, "zero_point_energy_mev_per_atom": 40.1}, "run_times": ["r²SCAN ground state and Kubo–Greenwood sums in our DFT code, 6 runs (99 to 101 atoms): 73 to 85 s each on 16 vCPUs (AMD EPYC).", "r²SCAN relaxation, perturbation theory and Allen–Feldman sums in our DFT code, 2 runs (100 to 101 atoms): 306 to 310 s each on 16 vCPUs (AMD EPYC)."]}